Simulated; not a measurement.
{"kind": "the pinning of a ferroelectric domain wall by a point defect", "material": "HfO₂", "phase": "the polar orthorhombic phase (Pca2₁), with its long axis a, its polar and spacer layers of oxygen stacked along b, and its polar axis c. Its non-polar parent is taken as the cubic fluorite", "condition": "a bulk crystal strained across its polar axis, by −2% in both directions, with c relaxed, as in a film", "wall": "180° wall on (010), with the tetragonal pattern kept and the polar layers in register", "domains": "B is A under the operation (−a,b,−c) about a cation's site of the cubic fluorite. The tetragonal pattern is the oxygen columns' alternating shift along a.", "route": "As the wall moves, each oxygen stays within its own tetrahedron of cations.", "defect": "Si in place of Hf, neutral", "site": "at (0, 0, 0) of the non-polar parent's cell", "method": "Plane-wave PAW DFT at 0 K, with no applied field and no zero-point energy, in our DFT code, whose builds are named with the runs below. The main method is r²SCAN+rVV10, on whose forces the structures were relaxed. The periodic cell has 216 sites and two walls, and is 44 Å long. Its vectors are held at the clean cell's, midway through a step. The defect repeats every 7.2 Å along the wall, one to 52 Å², and every energy is for that area. One wall was put at 4 places, 4.9 Å apart. At each, the defect began on its own site, wherever the switching had carried that, and its diffusion wasn't searched. Deep in a domain the defect lies 13.6 Å or more from either wall. Each time DFT relaxed it, the learned potential PET-MAD then relaxed 11 shaken copies, and DFT tried the lowest other forms that it found, and those from the wall's other places, if any. PET-MAD also relaxed up to 8 starts each time with one nearby oxygen moved by about 1 Å. DFT tried up to three low forms from those, and any like forms from the other places, short of a hop, which lowered none of the structures. A wall's stated distance leaves out any slide or lean of under a fifth of a step. At its lowest place, the host's moves and any empty site count from a clean cell whose wall lies only about there, which can shift them by 0.1 Å or more. A climbing elastic band joins each place to the next. It began on the clean wall's path, and on another too where PET-MAD found a lower one from other orders of the moving rows. The values in r²SCAN, PBEsol, LDA and HSE06 are single points on the main method's structures, stretched to each one's own lattice, which tend to agree better than separate relaxations would. At this wall the LDA can favour the form halfway through a step, where it usually has no point. So its barriers, which count from a band's ends, can lie far under its highest climbs, as they did by 21 to 69% in three alloys that are rich in Zr. Our DFT code's energies are on a shifted 2×2×1 k-mesh, at a cutoff of 540 eV (510 in HSE06). Its search for lower electronic states was on for each of those points, which were closed shells, without spin.", "numerical_checks": "For 55 cases in AlN, GaN and ZnO, a cell of 1.5 or 2 times the area, with longer columns, changed 54 bindings by 0.012 eV on average (7% of their mean size, and 0.15 eV at most, though some under 0.04 eV rose by half or more), and one by 0.22 eV, or 46% (GaN's N vacancy with a charge of +3, which took another form in the wider cell). But the barrier through the defect, less the clean wall's, fell in 46 of the 47 that have one, on average by about 100% of its mean size, and in nine enough to change its sign. For three defects in PbTiO₃, at 2.25 times the area, those two changes were 27% and 87%. For six at HfO₂'s Pbca wall, at twice the area, they were 7% and 104%, and for a charged vacancy the second changed sign. At another of HfO₂'s (010) walls three bindings fell by 8 to 38%, most for a charged vacancy that had held the wall partway through a step. So barriers, and such bindings, hold only for the cell that is named. Other walls of fluorites, and the niobates, hadn't been compared so. In 16 cases VASP's bindings on the same structures differed by 4% on average. Three times as many shaken copies changed none of 15 defects in AlN, HfO₂ and PbTiO₃ by over 1 meV, but shakes can miss a lower form altogether. Only fluorites can have had such starts, and the method says if they did. ", "series": ["The 180° wall on (010), with the tetragonal pattern kept and the polar layers in register, moving so that each oxygen stays within its own tetrahedron of cations, in HfO₂, a bulk crystal strained across its polar axis, by −2% in both directions, with c relaxed, as in a film, with a defect at (0, 0, 0) of the non-polar parent's cell, in a supercell of 216 sites, changing the defect", "The 180° wall on (010), with the tetragonal pattern kept and the polar layers in register, moving so that each oxygen stays within its own tetrahedron of cations, in HfO₂, with Si in place of Hf, neutral, at (0, 0, 0) of the non-polar parent's cell, changing the biaxial strain"], "lab_check": "No measured wall energy, barrier or binding energy was found for HfO₂ or ZrO₂, so these values are unchecked. Of the first twelve 180° walls calculated in Hf₀.₅Zr₀.₅O₂, the main method's lowest is the one that is locally Pbca, which is the one that has been imaged (PMC8814215). That is a weak test, since earlier calculations agree. A preprint's line scans find more La at two of HfO₂'s walls than in the domains (arXiv:2603.15041), and our mark, set beforehand, was that La paired with a vacancy binds by over 0.05 eV at more than half of the walls. It does so at four of the six that were calculated, one of them by only 0.07 eV, and the other two give no binding, since the vacancy hops. That too is weak, as it tests only a sign, and our rule for telling a hop was settled after those runs.", "doubts": ["Some of these results are doubtful; see the notes after them."], "frame": "The wall lies in the xy plane, with the domain A above it and B below, and a step moves it upwards, so that B grows. From the non-polar parent, A's cations are shifted against its anions towards +x, and B's towards −x, and at a 90° wall both towards +z as well. A row is a line of atoms along x.", "meanings": "The binding energy is how far the lowest of the wall's places lies below the defect deep in the domain that it prefers. It's about zero or negative for a defect that repels the wall. The highest climb is the largest rise from any place to a later one as the wall passes, where steps beyond those calculated are taken to have the clean barrier.", "binding_energy_eV": {"r²SCAN+rVV10": 0.714, "r²SCAN": 0.705, "PBEsol": 0.64, "LDA": 0.721, "HSE06": 0.742}, "energy_deep_in_B_less_that_deep_in_A_eV": {"r²SCAN+rVV10": -0.001, "r²SCAN": -0.001, "PBEsol": -0.001, "LDA": -0.002, "HSE06": -0.001}, "clean_wall's_barrier_eV": {"r²SCAN+rVV10": 0.163, "r²SCAN": 0.19, "PBEsol": 0.131, "LDA": 0.064, "HSE06": 0.136}, "highest_climb_to_pass_the_defect_upwards_and_downwards_eV": {"r²SCAN+rVV10": [0.877, 0.878], "r²SCAN": [0.896, 0.897], "PBEsol": [0.77, 0.772], "LDA": [0.785, 0.787], "HSE06": [0.878, 0.879]}, "agreement": "The methods agree on the sign of the defect's binding energy to the wall, and span 14% of the largest value. The methods agree on the sign of the highest climb to pass the defect, in the harder direction, less the clean wall's barrier, and span 14% of the largest value.", "as_the_wall_passes": {"states": ["defect deep in A", "wall 8.7 Å below the defect", "top of band 1", "wall 1.0 Å below the defect", "top of band 2", "wall 1.2 Å above the defect", "defect deep in B"], "energies_eV": {"r²SCAN+rVV10": [0.0, -0.008, 0.119, -0.715, -0.21, -0.455, -0.001], "r²SCAN": [0.0, -0.007, 0.143, -0.706, -0.201, -0.441, -0.001], "PBEsol": [0.0, -0.008, 0.093, -0.641, -0.238, -0.484, -0.001], "LDA": [0.0, -0.01, 0.036, -0.722, -0.301, -0.528, -0.002], "HSE06": [0.0, -0.007, 0.102, -0.743, -0.226, -0.455, -0.001]}}, "in_r²SCAN+rVV10": {"clean_wall_energy_mJ_per_m2": 507, "single_domain": {"lattice_Å": {"a": 5.127, "b": 4.917, "c": 5.111}, "tensile_stress_GPa": {"a": -11.0, "b": -10.3, "c": 0.0}, "change_of_polarisation_as_the_wall_passes_by_Berry_phases_µC_per_cm2": 120.4}, "deep_in_A": {"Si in place of Hf": {"distances_to_the_nearest_counter_ions_Å": [1.69, 1.7, 1.77, 1.81, 1.86, 2.81, 2.88, 3.11], "Bader_charge": 3.29}, "furthest_move_of_a_host_atom": "O, by 0.38 Å"}, "deep_in_B": {"Si in place of Hf": {"distances_to_the_nearest_counter_ions_Å": [1.69, 1.7, 1.77, 1.81, 1.86, 2.81, 2.88, 3.11], "Bader_charge": 3.29}, "furthest_move_of_a_host_atom": "O, by 0.38 Å"}, "at_the_lowest_of_the_wall's_places": {"Si in place of Hf": {"distances_to_the_nearest_counter_ions_Å": [1.67, 1.69, 1.69, 1.69, 2.55, 2.62, 2.62, 2.67], "Bader_charge": 3.3}, "furthest_move_of_a_host_atom": "O, by 0.49 Å"}}, "from_the_last_filled_level_to_the_first_empty_one_on_the_k-mesh_deep_in_A_deep_in_B_and_at_the_lowest_place_eV": {"r²SCAN+rVV10": [4.82, 4.8, 4.89], "HSE06": [5.93, 5.91, 6.05], "with_the_walls_and_no_defect": {"r²SCAN+rVV10": 5.03, "HSE06": 6.16}}, "structure_in_r²SCAN+rVV10": {"about": "The atoms within 3.9 Å of the defect at the lowest of the wall's places, in Å from it.", "atoms": ["Si 0.000 0.000 0.000", "O 0.921 -0.875 -1.076", "O -1.052 0.923 -0.947", "O -1.005 -0.945 0.981", "O 1.014 0.940 0.980", "O 1.481 -1.603 1.311", "O -1.464 1.508 1.568", "O 1.466 1.586 -1.488", "O -1.560 -1.633 -1.419", "Hf -0.013 -2.439 2.389", "Hf 2.467 -0.090 2.384", "Hf -2.520 -0.106 2.398", "Hf -2.482 2.458 0.110", "Hf 2.498 0.019 -2.453", "O 0.719 -0.673 3.377", "Hf -2.538 -0.017 -2.437", "Hf 2.528 2.478 -0.069", "Hf -0.048 -2.579 -2.430", "Hf -0.024 2.591 -2.444", "Hf -0.054 2.741 2.432", "Hf -2.583 -2.648 -0.069", "Hf 2.629 -2.668 0.110"]}, "notes_on_the_results": {"doubts": ["At 2 of its places the flat wall was no minimum, and all or part of it moved with no barrier.", "At its lowest place the wall is partway through a step. Holding it there costs more for a larger area, so the binding depends on the defects' spacing.", "Band 1 has a well on its way. Between its images the highest climbs, upwards and downwards, are 0.16 and 0.83 eV in r²SCAN+rVV10, while the other values count only its top and its ends."]}, "run_times": ["r²SCAN+rVV10 relaxation of the unit cell in our DFT code, with starts or steps proposed by the learned potential PET-MAD, and its Berry phases, 2 runs (12 atoms): 73 to 84 s each on 8 vCPUs (AMD EPYC).", "r²SCAN+rVV10 relaxations and elastic bands of a clean wall in our DFT code, with starts or steps proposed by the learned potential PET-MAD and a rough term for long-range fields (108 atoms): 6,459 s on 16 vCPUs (Intel Xeon).", "r²SCAN+rVV10 single points in our DFT code, with a search for lower electronic states, 3 runs (108 to 216 atoms): 541 to 4,049 s each on 16 vCPUs (AMD EPYC, AMD EPYC 9755).", "r²SCAN+rVV10 relaxations and elastic bands of the clean wall in the defect's cell, in our DFT code, with starts or steps proposed by the learned potential PET-MAD (216 atoms): 3,916 s on 32 vCPUs (AMD EPYC).", "r²SCAN+rVV10 relaxations of the defect with the wall at one place, in our DFT code, with starts or steps proposed by the learned potential PET-MAD, 6 runs (216 atoms): 572 to 1,792 s each on 16 vCPUs (AMD EPYC, Intel Xeon).", "r²SCAN+rVV10 relaxations in our DFT code, where the defect's forms at the wall's places differed, from each other's (216 atoms): 7,781 s on 16 vCPUs (Intel Xeon).", "a search by the learned potential PET-MAD for forms of the defect with one anion moved far, and r²SCAN+rVV10 relaxations in our DFT code of any low ones, 6 runs: 130 to 376 s each on 16 vCPUs (AMD EPYC, Intel Xeon).", "r²SCAN+rVV10 elastic bands of one step of the wall, in our DFT code, with starts or steps proposed by the learned potential PET-MAD, 2 runs (216 atoms): 3,573 to 4,381 s each on 16 vCPUs (AMD EPYC, Intel Xeon).", "r²SCAN relaxation of the unit cell in our DFT code, with starts or steps proposed by the learned potential PET-MAD, and its Berry phases, 2 runs (12 atoms): 61 to 83 s each on 8 vCPUs (AMD EPYC).", "r²SCAN single points in our DFT code, with a search for lower electronic states, 2 runs (216 atoms): 3,292 to 4,729 s each on 16 vCPUs (AMD EPYC 9755, Intel Xeon).", "PBEsol relaxation of the unit cell in our DFT code, with starts or steps proposed by the learned potential PET-MAD, and its Berry phases, 2 runs (12 atoms): 63 to 74 s each on 8 vCPUs (AMD EPYC).", "PBEsol single points in our DFT code, with a search for lower electronic states, 2 runs (216 atoms): 607 to 897 s each on 16 vCPUs (AMD EPYC, AMD EPYC 9755).", "LDA relaxation of the unit cell in our DFT code, with starts or steps proposed by the learned potential PET-MAD, and its Berry phases, 2 runs (12 atoms): 55 to 128 s each on 8 vCPUs (AMD EPYC).", "LDA single points in our DFT code, with a search for lower electronic states, 2 runs (216 atoms): 327 to 840 s each on 16 vCPUs (AMD EPYC 9755, Intel Xeon).", "HSE06 relaxation of the unit cell in our DFT code, with starts or steps proposed by the learned potential PET-MAD, 2 runs (12 atoms): 63 to 91 s each on 8 vCPUs (AMD EPYC, Intel Xeon).", "HSE06 single points in our DFT code, with a search for lower electronic states (216 atoms): 4,489 s on 32 vCPUs (AMD EPYC).", "HSE06 single points in our DFT code, with a search for lower electronic states (216 atoms): 240 s on one H100."]}